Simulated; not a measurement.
{"formula": "OsSi", "space_group": "P2_13", "property": "relaxed structure and ground state", "method": {"name": "HSEsol", "program": "dft", "in_general": "The crystal is relaxed with density functional theory in a plane-wave PAW code, using HSEsol, a hybrid of PBEsol with a quarter of exact exchange at short range, with spin. DFT starts from a learned potential's guess (PET-MAD or PET-OMat) where that lies near the starting structure, and from the starting structure too where the guess goes far. A few collinear magnetic orders are tried wherever a moment survives, and the relaxation keeps the starting symmetry unless such an order lowers it. All this is at 0 K, for perfectly ordered crystals, without zero-point energy, spin–orbit coupling, a Hubbard U or long-range dispersion forces. Here r²SCAN relaxes each crystal first and searches its magnetic orders. HSEsol then relaxes it again on a coarser k-mesh, and its energy is corrected to the usual mesh by the change that r²SCAN shows between the two. In HSE06, where we tested it, that leaves an error of about 2 meV per atom in an insulator, and up to 20 in a metal. Where both functionals give a crystal no moments and a gap of over 0.15 eV, and r²SCAN shows that the coarser mesh displaces its structure, that is corrected in the same way.", "caveats": ["HSEsol keeps HSE06's screening length, which HSE06's authors chose partly by its agreement with 13 solids' measured band gaps, and this crystal may have been among them."]}, "structure": {"cell": {"a": 4.714}, "sites": [["Os", "4a", 0.1251, 0.1251, 0.1251], ["Si", "4a", 0.4138, 0.4138, 0.4138]], "relaxed_in": "HSEsol", "starting_structure": "a measured one from the Crystallography Open Database", "before_relaxation": {"space_group": "P2_13", "cell": {"a": 4.729}, "sites": [["Os", "4a", 0.11, 0.11, 0.11], ["Si", "4a", 0.41, 0.41, 0.41]]}}, "values": {"volume_Å3_per_atom": 13.1, "density_g_per_cm3": 13.84, "formation_energy_eV_per_atom": -0.548, "band_gap_eV": 1.12, "least_direct_gap_eV": 1.19, "magnetic_order": "none"}, "measured": ["Measured at an unlisted temperature: a = 4.729 Å (Korst et al., Journal of Physical Chemistry 61, 1541, 1957; COD 1527671). The relaxed volume is 0.9% smaller. In the measured cell, the relaxed fractional coordinates put every atom within 0.13 Å of its measured place."], "notes_on_the_results": {"notes": ["Relaxed OsSi: space group P2_13, 8 atoms in the primitive cell, 13.10 Å³ per atom, 13.84 g/cm³", "Neighbours: Os has 7 Si (1 at 2.36, 3 at 2.40 and 3 at 2.74 Å) and 6 Os at 2.89 Å. Si has 7 Os (1 at 2.36, 3 at 2.40 and 3 at 2.74 Å). The shortest Si–Si distance is 2.93 Å.", "Formation energy: −0.548 eV per atom, from hcp Os (space group P6_3/mmc) and Si (space group Fd-3m).", "Magnetism: no moments. No lower state with moments came from a search in r²SCAN, or from a start with high spins in HSEsol.", "r²SCAN had relaxed the crystal to 13.46 Å³ per atom.", "Band gap (HSEsol): 1.12 eV, indirect, from a point near k = (0.29, 0, 0) to a point near k = (0.4, 0.05, 0). At their nearest, the two edges' k-points lie 0.17 Å⁻¹ apart. The least direct gap is 1.19 eV, at a point near k = (0.35, 0.04, 0). On this structure r²SCAN's gap is 0.62 eV, and its least direct gap is 0.68 eV. Here k is in the reciprocal axes of the conventional cell."]}, "run_times": {"this_calculation": ["r²SCAN single point, 4 runs (8 atoms): from 2 s (5×5×5 k-mesh) to 10 s (5×5×5 k-mesh, spin-polarised) on 4 vCPUs, summing to 30 s.", "r²SCAN relaxation (8 atoms, 250 k-points, 5 steps): 25 s on 4 vCPUs (Intel Xeon).", "HSEsol single point, 3 runs (8 atoms, 5×5×5 k-mesh): from 25 s to 27 s (both of those: spin-polarised) on 16 vCPUs, summing to 79 s.", "HSEsol relaxation (8 atoms, 5×5×5 k-mesh, 5 steps): 60 s on 16 vCPUs (AMD EPYC).", "r²SCAN single point with band energies, 3 runs (8 atoms, 250 k-points): from 6 s (bands at 24 k-points) to 9 s (bands at 17 k-points) on 4 vCPUs, summing to 24 s.", "HSEsol single point with band energies (8 atoms, 128 k-points, bands at 3 k-points): 37 s on 16 vCPUs (AMD EPYC).", "Together these used 52 vCPU-minutes."]}}